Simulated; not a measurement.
{"step": "Si3H8* → SiH3SiHSiH3* + H*", "face": "MnP-type RhSi(011)", "about": "Part of a network of reactions for the thermal atomic layer deposition of RhSi on itself. The slab was cut from the crystal at rev-vdW-DF2's lattice (a = 5.570, b = 3.107, c = 6.393 Å), and is 7.0 Å thick, with its lowest 50% of atoms held and Si outermost. In rev-vdW-DF2 it had the lowest surface energy of 38 endings of 9 low-index faces that aren't polar, each in its smallest cell, at chemical potentials midway between those of the film's equilibria with its two neighbouring solids. In rev-vdW-DF2's tests of this slab with Cl, CO and an adatom, a finer k-mesh than the energies' moved an energy of adsorption by up to 0.02 eV (1.2%), and more held layers by 0.05 eV (3.8%), where the percentages are of those energies' mean size. The film is taken to be this form of the crystal, though it may grow in another, or be amorphous.", "method": "Plane-wave PAW DFT in our DFT code. rev-vdW-DF2 made the structures and vibrations, from starts that learned potentials proposed, and r²SCAN+rVV10, optB88-vdW and RPBE are single points on those structures. optB88-vdW is close kin to rev-vdW-DF2, so their agreement shows little, and RPBE has no dispersion, so it binds large fragments too weakly. A star marks what is adsorbed. Each fragment is alone in its cell on a clean face, where a film that grows is crowded and rough. Energies are electronic, with no zero-point energy unless they say so. The slab is Rh48Si48, with its lowest 48 atoms held, in a cell of 1.58 nm² by 25 Å, with a dipole correction. Its k-mesh is 2×2 shifted for structures and 2×2 shifted for energies, which are extrapolated from a Gaussian smearing of 0.2 eV. Each energy had a search for lower electronic states. rev-vdW-DF2's also tested for a magnet, and the other methods have spin only where it found one. Wavenumbers are with the slab held still, so by the reduced mass the stretch of a bond to one of its atoms is too low, by up to about half where that atom is much the lighter. Reactants and products are each at their lowest found, and apart, from runs that aren't among those timed here. For a metal complex that any cycle doses, a whole silane, H2, O2, O3 and N2O, that is only among the forms in which it lands from the gas. Free molecules and solids were relaxed in rev-vdW-DF2 too, in cells and meshes of their own, and each method has one cutoff for them and the slab. Atoms count as bonded within 1.22 times the sum of their covalent radii plus 0.1 Å, and hollows of different stacking aren't told apart.", "search": "The learned potential PET-MAD began 18 scans and 40 guesses with the bonds half made, and refined the lowest, which it also tried at 24 other places. Another learned potential climbed from 32 copies of the lowest tops. DFT tried 4 of the lowest paths, and a lower one may exist. Moves between sites and conformers are taken to be faster than the step. One calculator jumped between all these structures, which is the likely cause of any warning on its trajectory's energy.", "known_errors": ["Against 15 barriers of small molecules on Ru, Rh, Ir and NiAl, derived from measurements (three are those of functionals that match molecular beams, one of them RPBE), the mean absolute error was 0.41 eV (46% of the mean size) in rev-vdW-DF2, 0.50 (55%) in r²SCAN+rVV10, 0.35 (39%) in optB88-vdW and 0.16 (18%) in RPBE. On average rev-vdW-DF2 put the 7 from the gas 0.56 eV (77%) too low, the 5 splittings on the surface 0.29 eV (31%) too low and the 3 recombinations 0.28 eV (22%) too high. In rev-vdW-DF2, 29 differences between them of over 0.2 eV (0.87 on average) were 58% off, and 86% had the right sign. So rev-vdW-DF2 missed our pass mark (0.2 eV and 25%, with differences under 50% off and 85% right in sign). RPBE met it. Trends between faces are barely tested. No measured case had a halogen, a precursor or a large ligand, or was on Mo or a silicide.", "A random 162 steps were searched again on PET-MAD alone, about three times as hard and from another seed. In rev-vdW-DF2 its top was over 0.1 eV lower (about 14% of a typical barrier) in 24, and that much higher in 11. Only 10 of the lower ones were converged saddles that lead to the products, and those were at most 0.5 eV lower.", "As a test of the program alone, VASP made r²SCAN+rVV10 single points on the same structures for 1099 steps of smaller fragments without spin. Its barriers differed from our DFT code's by a mean 0.004 eV (0.6% of their mean size), and by at most 0.03."], "outcome": "The top is a saddle that was converged on DFT's forces, with a negative curvature along its mode. DFT relaxations from its two sides gave the structures before and after it. Those could stop at 0.05 eV/Å, so either may be a shelf and no true minimum.", "top_above_the_reactants_eV": {"r²SCAN+rVV10": 0.99, "optB88-vdW": 0.59, "RPBE": 0.51}, "top_above_the_free_molecule_eV": {"r²SCAN+rVV10": -0.36, "optB88-vdW": -0.29, "RPBE": 0.69, "signs": "differ, but only by RPBE's"}, "rates": {"about": "By transition-state theory, at kT/h over the highest in free energy of the top and the two sides, with no tunnelling, diffusion or count of equivalent paths. Where two fragments meet, a constant is per site, and is to be multiplied by both coverages. The adsorbate's atoms vibrate harmonically on a rigid slab, with imaginary modes and those under 50 cm⁻¹ raised to that, which understates the entropy of what is loosely bound.", "°C": [200, 300, 400], "forward": {"rev-vdW-DF2_zero_point_change_to_the_top_eV": 0.01, "rev-vdW-DF2_prefactor_over_the_top_at_300_°C_per_s": "1.0e+15", "log10_rate_constant_per_s": {"rev-vdW-DF2": [5.7, 7.4, 8.6], "r²SCAN+rVV10": [4.2, 6.2, 7.6], "optB88-vdW": [8.5, 9.7, 10.6], "RPBE": [9.3, 10.4, 11.2], "range": [5.1, 4.2, 3.6], "range_without_RPBE": [4.3, 3.5, 3.0]}}, "backward": {"rev-vdW-DF2_zero_point_change_to_the_top_eV": -0.05, "rev-vdW-DF2_prefactor_over_the_top_at_300_°C_per_s": "2.0e+15", "log10_rate_constant_per_s": {"rev-vdW-DF2": [-5.8, -2.0, 0.6], "r²SCAN+rVV10": [-8.3, -4.1, -1.1], "optB88-vdW": [-3.1, 0.2, 2.6], "RPBE": [-2.3, 0.9, 3.1], "range": [6.0, 5.0, 4.2], "range_without_RPBE": [5.2, 4.3, 3.7]}}, "from_the_gas": {"about": "Of an ideal gas that is trapped at every collision, and then either leaves or takes this step, on 15 sites a nm².", "collisions_per_site_and_s_at_10_Pa": [8400.0, 7600.0, 7000.0], "log10_chance_per_collision": {"rev-vdW-DF2": [-1.4, -1.8, -2.0], "r²SCAN+rVV10": [-0.5, -1.0, -1.4], "optB88-vdW": [-1.1, -1.6, -1.9], "RPBE": [-11.5, -10.2, -9.2], "range": [11.0, 9.2, 7.8], "range_without_RPBE": [0.9, 0.8, 0.6]}}}, "in_rev-vdW-DF2": {"apart": {"Si3H8*": "Si to 1 Rh and 1 Si; H to 1 Rh (×2); H to 1 Si (×2); Si to 1 Rh", "H*": "H to 1 Si", "SiH3SiHSiH3*": "Si to 1 Rh and 1 Si (×2); H to 1 Rh; Si to 2 Rh and 1 Si; H to 1 Si"}, "along_the_path": {"before": {"eV_against_the_top_on_the_structures_mesh": -0.26, "parting_Si5–H7_Å": 1.53, "bonded": "no bond to the slab"}, "top": {"eV_against_the_top_on_the_structures_mesh": 0.0, "parting_Si5–H7_Å": 1.74, "bonded": "Si to 1 Si; H to 1 Si"}, "after": {"eV_against_the_top_on_the_structures_mesh": -1.01, "parting_Si5–H7_Å": 3.53, "bonded": "Si to 1 Si; H to 2 Rh"}}, "at_the_top": {"bonds_to_the_slab_Å": {"Si5–Si(s)": [2.56], "H7–Si(s)": [1.71]}, "own_bonds_Å": {"Si1–H2": 1.49, "Si1–H3": 1.5, "Si1–H4": 1.49, "Si1–Si5": 2.36, "Si5–H6": 1.51, "Si5–H7": 1.74, "Si5–Si8": 2.35, "Si8–H9": 1.49, "Si8–H10": 1.5, "Si8–H11": 1.49}, "bader_charge_e": -0.21, "bader_charges_e": {"Si1": 2.04, "Si5": 0.78, "Si8": 2.05}, "work_function_eV": {"clean": 4.84, "with_it": 4.59}, "largest_move_of_a_slab_atom_Å": 0.09, "wavenumbers_cm-1": "400i 37 47 51 81 89 106 156 173 313 398 419 426 474 521 560 590 665 697 815 841 884 893 901 905 1310 2077 2120 2124 2141 2148 2164 2166"}}, "notes": ["In RPBE the reactant lies above the free molecule at this structure, so that method's rates here mean little."], "doubts": ["Some of these results are doubtful; see the notes after them."], "notes_on_the_results": {"doubts": ["On PET-MAD the molecule broke as it landed in 14 of 48 tries, so it probably also has a faster way to split than this one."]}, "run_times": ["a search for a fragment's poses with the learned potential PET-MAD (107 atoms): 366 s on 16 vCPUs (AMD EPYC).", "a search for a step's saddles with the learned potential PET-MAD (107 atoms): 1,312 s on 16 vCPUs (AMD EPYC).", "rev-vdW-DF2 search for a saddle and its ends in our DFT code, with the learned potential PET-MAD choosing the steps, 3 runs (107 atoms): 551 to 2,048 s each on 16 vCPUs (AMD EPYC).", "rev-vdW-DF2 relaxation of a slab in our DFT code (96 atoms): 34 s on 16 vCPUs (AMD EPYC).", "rev-vdW-DF2 single point on a slab in our DFT code, with a search for lower electronic states, 3 runs (96 to 107 atoms): 30 to 324 s each on 16 vCPUs (AMD EPYC).", "r²SCAN+rVV10 single point on a slab in our DFT code, with a search for lower electronic states, 2 runs (96 to 107 atoms): 138 to 196 s each on 16 vCPUs (AMD EPYC).", "optB88-vdW single point on a slab in our DFT code, with a search for lower electronic states, 2 runs (96 to 107 atoms): 26 to 59 s each on 16 vCPUs (AMD EPYC).", "RPBE single point on a slab in our DFT code, with a search for lower electronic states, 2 runs (96 to 107 atoms): 19 to 32 s each on 16 vCPUs (AMD EPYC).", "searches for saddles and their ends with a learned potential, and not DFT (107 atoms): 29 s on one shared H100.", "rev-vdW-DF2 relaxation of a held top in our DFT code, with the learned potential PET-MAD choosing the steps (107 atoms): 227 s on 16 vCPUs (AMD EPYC).", "rev-vdW-DF2 force constants of an adsorbate by finite differences in our DFT code, 2 runs (107 atoms): 634 to 972 s each on 16 vCPUs (AMD EPYC)."]}